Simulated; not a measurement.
{"formula": "Ca2RhCuSn4", "space_group": "Amm2", "property": "plasma frequency and Fermi velocity", "method": {"name": "r²SCAN", "program": "The DFT code and BoltzTraP2 26.3.1", "known_error": "In our tests on 28 metals, its plasma frequencies missed the measured ones by 13% in the median and were mostly too high, most of all in the magnets Fe and FeSn, at 1.7 and 2.6 times the measured."}, "notes": ["BoltzTraP2 interpolated the bands from 505 irreducible k-points. The sums over the Fermi surface are at 300 K, without spin–orbit coupling. The plasma frequency is Drude's, unscreened. All electrons are taken to have one mean free path λ, which isn't calculated. Correlations that make electrons heavier are left out."], "structure": {"cell": {"a": 7.413, "b": 4.339, "c": 11.238}, "sites": [["Ca", "2a", 0, 0, 0], ["Ca", "2b", 0.5, 0, 0.1318], ["Rh", "2a", 0, 0, 0.2726], ["Cu", "2b", 0.5, 0, 0.8568], ["Sn", "4c", 0.2029, 0, 0.7102], ["Sn", "4c", 0.2952, 0, 0.4198]], "relaxed_in": "r²SCAN", "starting_structure": "a calculated one from the Open Quantum Materials Database"}, "values": {"plasma_frequency_eV": 4.23, "rms_fermi_velocity_1e5_m_per_s": 6.78, "resistivity_times_mean_free_path_1e-16_ohm_m2": 19.5, "lowest_plasma_frequency_eV": 3.91, "highest_plasma_frequency_eV": 4.52, "resistivity_times_mean_free_path_along_best_axis_1e-16_ohm_m2": 17.8, "resistivity_times_mean_free_path_along_worst_axis_1e-16_ohm_m2": 21.1}, "ground_state": {"method": "r²SCAN", "program": "dft", "energy_above_hull_meV_per_atom": 27, "magnetic_order": "none"}, "notes_on_the_results": {"notes": ["The plasma frequency is 4.52 eV along b, 4.24 along c and 3.91 along a, with a root mean square of 4.23. On their own k-mesh, these sums have 0.34 states per eV and atom at the Fermi level.", "The resistivity times λ is 17.8 × 10⁻¹⁶ Ω m² along b, 19.7 along c and 21.1 along a, with a harmonic mean of 19.5."]}, "run_times": {"this_property": ["r²SCAN single point with band energies (8 atoms, 240 k-points, bands at 90 k-points): 38 s on 4 vCPUs (AMD EPYC).", "r²SCAN single point with band energies, 4 runs (8 atoms, 240 k-points): from 19 s (bands at 228 k-points) to 34 s (bands at 320 k-points) on 16 vCPUs (AMD EPYC), summing to 1.7 min.", "BoltzTraP2, band interpolation and Boltzmann transport, 3 runs (8 atoms): from 5 s (4 bands, 90 irreducible k-points) to 9 s (5 bands, 228 irreducible k-points) on 4 vCPUs (AMD EPYC), summing to 21 s.", "Together these used 32 vCPU-minutes."]}}